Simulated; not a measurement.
{"what": "The least recoil energy that knocks Hf off a surface, as in sputtering and in the ion step of plasma atomic layer etching", "surface": "bare monoclinic HfO₂(-111), then modified (added HBr: 1 in the cell, or 0.8 per nm²)", "kick": "It's given to the Hf atom, along the outward normal.", "series": "Other records change the material, its ending, the modifier, its coverage, the kicked atoms or the angle.", "method": "Born–Oppenheimer molecular dynamics in plane-wave PAW DFT, with r²SCAN in VASP, a cutoff of 400 eV and no dipole correction. It has Γ alone, Gaussian smearing of 0.08 eV, whose free energy it follows, and the PAW files Br, H, Hf_pv and O.", "search": "The kicked atoms are given one common velocity, and the rest start still, at 0 K. Velocity Verlet moves them on VASP's forces, with no thermostat and a time step that keeps each move under about 0.1 Å. As bonds stretch, the electrons are solved again from spin-polarised starts, and a lower state is taken. A trial near the threshold then goes back to about where that state became the lower. The energy that it still gains is added to the outward motion of the kicked atoms and their ligands. A trial ends once the leading atom has turned back, or has come clear, with whatever it carries, by 2.5 Å more than the covalent radii's sum and at least 4 Å, or by 0.8 Å less once it's over the whole slab and pulled by under 0.2 eV/Å. One that does neither in 1.6 ps or 700 steps, or that nears the slab's next image, counts as not leaving. One that is clear counts as leaving if it has energy to spare. That is its kinetic energy along the normal, less the binding that remains and the numerical drift of the total energy, of which a hot molecule, or one with atoms that weren't kicked, is charged only its rise's share. The binding comes from the slab and the fragment calculated apart, each neutral and as it stands. Kicks are tried until one that takes it off and one that doesn't lie within 6%. That assumes that a stronger kick never does less, which can fail where the atom runs into others or can take them with it. Where that seemed likely, a weaker kick was tried too.", "limits": "This is one site and one direction, and counts only the first flight. What leaves is taken to be neutral, and the electrons stay in their lowest state that was found. Their total spin is free to change, which a real flight may be too quick for, and would then cost more. There are no vibrations, which would spread the threshold, and no spin–orbit coupling, which would lower it for a heavy open-shell atom. It isn't the ion energy at which sputtering begins, since an ion passes on only part of its energy, and that has to be turned outwards.", "check_against_measurements": "Three thresholds in r²SCAN were checked against electron-beam damage. A threshold's largest part is the energy to free an atom, which was checked by 24 elements' cohesive energies, without zero-point or spin–orbit terms. In r²SCAN those are a mean of 0.36 eV (6%) off, and the differences between elements 0.51 eV (25%), of which 94% have the right sign. The three thresholds meet the marks that were set beforehand, and those differences miss theirs, of 20%. Neither check has a surface of this sort, so it's unchecked.", "slab": "Hf₃₆BrHO₇₂, over 131 Å². The slab was cut from the bulk crystal, with 3 trilayers, of which the lowest is held. Its back is bare and relaxed. The modified layer is the lowest, in r²SCAN+rVV10 in our DFT code, of those that learned potentials proposed after 4,821 trial structures. A plasma leaves a layer that is less ordered, and often thicker. Its lattice is r²SCAN+rVV10's, from our DFT code. Its free atoms were relaxed in r²SCAN in VASP, to a largest force of 0.02 eV/Å.", "threshold_in_r²SCAN": {"eV": 17.2, "between_eV": [16.79, 17.65], "found": "where the spare energy vanishes, by interpolation", "the_Hf_leaves_just_above_it_as": "HfBrO"}, "the_kicked_atoms": {"about": "In r²SCAN, before the kick. Bonds are judged by distance, up to 1.25 times the covalent radii's sum, but none is counted between a compound's cations, and only one for an H on a non-metal. Bader's charges scatter by about 0.1 e between like atoms.", "kicked_mass_Da": 178.5, "depth_of_the_Hf_under_the_highest_atom_Å": 2.03, "bonds_to_the_rest_Å": {"Hf–O": [1.96, 2.0, 2.15, 2.2, 2.26, 2.28], "Hf–Br": [3.46]}, "in_the_way": "Going straight, a kicked Hf would pass 1.76 Å from O 107. They're 1.96 Å apart at rest, and their covalent radii sum to 2.41. That atom is carried off too.", "Bader_charges_e": {"the_kicked_Hf": 2.61, "mean_of_the_atoms_that_hold_it": {"Br": -0.7, "O": -1.29}}, "the_slab's_gap_on_these_k_points_eV": 4.41}, "frozen_removal_energy": {"about": "The energy to take the kicked atoms far away with every atom frozen, theirs and the slab's, as single points on the r²SCAN structure. The slab and the free atoms are each neutral, and each the lowest that a few starting spins led to. The other methods start from r²SCAN's electronic states, and only rVV10 has long-range dispersion. Nothing relaxes, so it's more than a desorption energy.", "eV": {"r²SCAN": 24.66, "r²SCAN+rVV10": 24.99, "PBEsol": 24.59, "RPBE": 22.27, "HSE06": 24.75}, "the_methods": "agree that it costs energy", "spread_eV": 2.73, "spread_%_of_r²SCAN's": 11.1, "moments_in_r²SCAN_μB": {"free Hf": 2, "the slab that is left": 4.0}}, "trials_in_r²SCAN": [{"kick_eV": 15.97, "outcome": "the Hf turned back", "after_fs": 312, "steps_calculated": 208, "highest_rise_Å": 3.6, "drift_of_the_total_energy_%_of_the_kick": 3.3}, {"kick_eV": 16.79, "outcome": "HfBrO comes clear, but would fall back", "after_fs": 622, "steps_calculated": 458, "highest_rise_Å": 4.75, "kinetic_energy_along_the_normal_eV": 0.0, "binding_that_remains_eV": 0.32, "spare_eV": -0.37, "gained_by_changes_of_spin_state_eV": 0.13, "drift_of_the_total_energy_%_of_the_kick": 2.7}, {"kick_eV": 17.65, "outcome": "HfBrO leaves", "after_fs": 286, "steps_calculated": 191, "highest_rise_Å": 4.81, "kinetic_energy_along_the_normal_eV": 0.99, "binding_that_remains_eV": 0.41, "spare_eV": 0.51, "gained_by_changes_of_spin_state_eV": 0.01, "drift_of_the_total_energy_%_of_the_kick": 1.7}, {"kick_eV": 18.62, "outcome": "HfBrO leaves", "after_fs": 262, "steps_calculated": 179, "highest_rise_Å": 5.12, "kinetic_energy_along_the_normal_eV": 1.93, "binding_that_remains_eV": 0.31, "spare_eV": 1.52, "gained_by_changes_of_spin_state_eV": 0.03, "drift_of_the_total_energy_%_of_the_kick": 1.7}, {"kick_eV": 21.71, "outcome": "HfBrO leaves", "after_fs": 202, "steps_calculated": 135, "highest_rise_Å": 5.42, "kinetic_energy_along_the_normal_eV": 4.71, "binding_that_remains_eV": 0.13, "spare_eV": 4.48, "gained_by_changes_of_spin_state_eV": 0.03, "drift_of_the_total_energy_%_of_the_kick": 1.1}, {"kick_eV": 34.83, "outcome": "HfBrO leaves", "after_fs": 156, "steps_calculated": 110, "highest_rise_Å": 6.67, "kinetic_energy_along_the_normal_eV": 14.0, "binding_that_remains_eV": 0.04, "spare_eV": 13.75, "gained_by_changes_of_spin_state_eV": 0.01, "drift_of_the_total_energy_%_of_the_kick": 0.9}], "the_slowest_flight_that_left": {"about": "In r²SCAN, after the kick of 17.65 eV. The rise, the kinetic energy and the pull are along the normal, for the centre of mass of the kicked atoms with any ligands that hung on them, less any that have broken away. Their moment is that within the PAW spheres, which hold only part of it.", "columns": ["fs", "rise_Å", "kinetic_energy_eV", "the_cell's_potential_energy_eV", "pull_back_eV_per_Å", "moment_μB"], "rows": [[11.8, 0.51, 16.0, 1.48, 5.24, 0.0], [25.3, 1.04, 12.94, 3.79, 6.1, 0.0], [38.8, 1.52, 10.01, 6.0, 6.18, 0.0], [55.3, 2.01, 7.06, 9.08, 5.58, 0.0], [76.3, 2.52, 3.98, 11.47, 5.86, 0.0], [104.8, 3.02, 1.97, 12.4, 3.26, 0.0], [146.8, 3.5, 0.88, 12.45, 0.37, 0.0], [206.8, 4.01, 0.55, 14.0, -3.12, 0.16], [256.3, 4.5, 1.19, 13.53, 0.18, 0.26]], "hardest_pull_eV_per_Å": 6.34, "at_a_rise_of_Å": 2.36, "as_HfBrO_comes_clear": {"angle_from_the_normal_deg": 21, "kinetic_energy_of_its_sideways_motion_eV": 0.15, "kinetic_energy_of_its_rotation_and_vibration_eV": 1.15, "kinetic_energy_of_the_slab_eV": 1.7, "largest_move_of_an_atom_of_the_slab_Å": 0.91}}, "least_energy_of_a_particle_that_could_give_the_kick": {"about": "By the kinematics of one elastic head-on collision, from the r²SCAN threshold. They hold only for one direct hit from behind the atom, as by an electron that has crossed a thin foil, and aren't thresholds for a plasma's ions.", "an_ion_eV": {"He": 200.0, "Ne": 47.0, "Ar": 28.7, "Kr": 19.7, "Xe": 17.6}, "an_electron_keV": 788.0}, "tests_of_the_method": {"The frozen removal energy in r²SCAN on a shifted 2×2 mesh": {"eV": 24.7, "difference_eV": 0.04, "difference_%": 0.2}}, "structure": {"about": "In Å, with atoms counted from 0.", "cell": [[11.87, 0.0, 0.0], [-4.945, 11.033, 0.0], [0.0, 0.0, 23.9]], "symbols": ["O", "O", "O", "O", "O", "O", "O", "O", "O", "Hf", "Hf", "Hf", "O", "O", "O", "Hf", "Hf", "Hf", "Hf", "Hf", "Hf", "O", "O", "O", "Hf", "Hf", "Hf", "O", "O", "O", "O", "O", "O", "O", "O", "O", "O", "O", "O", "O", "O", "O", "O", "O", "O", "Hf", "Hf", "Hf", "O", "O", "O", "Hf", "Hf", "Hf", "Hf", "Hf", "Hf", "O", "O", "O", "Hf", "Hf", "Hf", "O", "O", "O", "O", "O", "O", "O", "O", "O", "O", "O", "O", "O", "O", "O", "O", "O", "O", "Hf", "Hf", "Hf", "O", "O", "O", "Hf", "Hf", "Hf", "Hf", "Hf", "Hf", "O", "O", "O", "Hf", "Hf", "Hf", "O", "O", "O", "O", "O", "O", "O", "O", "O", "H", "Br"], "positions": [[-3.286, 10.529, 2.0], [2.319, 6.852, 2.0], [7.924, 3.174, 2.0], [4.985, 4.093, 2.448], [10.59, 0.416, 2.448], [-0.62, 7.771, 2.448], [4.385, 0.5, 2.553], [5.045, 7.855, 2.553], [-1.22, 4.177, 2.553], [-1.768, 9.662, 2.904], [3.837, 5.984, 2.904], [9.442, 2.306, 2.904], [2.559, 4.306, 2.949], [8.164, 0.628, 2.949], [-3.046, 7.983, 2.949], [3.79, 2.556, 3.16], [4.451, 9.911, 3.16], [-1.815, 6.234, 3.16], [0.645, 3.773, 3.445], [6.25, 0.095, 3.445], [6.91, 7.45, 3.445], [1.771, 1.988, 3.136], [2.431, 9.343, 3.136], [8.036, 5.665, 3.136], [0.579, 0.316, 3.425], [1.239, 7.671, 3.425], [6.844, 3.994, 3.425], [5.826, 2.098, 3.943], [6.486, 9.454, 3.943], [0.221, 5.776, 3.943], [0.09, 9.564, 4.154], [5.695, 5.886, 4.154], [-0.571, 2.208, 4.154], [-2.697, 10.416, 4.492], [2.908, 6.738, 4.492], [8.513, 3.06, 4.492], [3.734, 2.9, 5.128], [4.399, 10.244, 5.123], [-1.863, 6.582, 5.115], [1.035, 3.854, 5.491], [6.638, 0.172, 5.492], [7.293, 7.54, 5.489], [0.229, 0.268, 5.722], [0.888, 7.625, 5.729], [6.491, 3.948, 5.73], [5.479, 2.035, 6.018], [6.143, 9.376, 6.023], [-0.103, 5.698, 6.03], [4.218, 0.429, 6.183], [4.873, 7.784, 6.2], [-1.385, 4.106, 6.172], [0.366, 9.598, 6.27], [5.978, 5.928, 6.279], [-0.285, 2.245, 6.261], [-2.671, 10.905, 6.479], [2.931, 7.176, 6.487], [8.546, 3.55, 6.488], [-1.558, 9.031, 6.584], [4.046, 5.348, 6.563], [9.644, 1.675, 6.558], [2.755, 3.774, 6.761], [8.383, 0.098, 6.715], [-2.837, 7.432, 6.716], [1.765, 1.845, 7.036], [2.437, 9.176, 7.041], [8.027, 5.525, 7.026], [1.628, 5.601, 7.266], [7.224, 1.925, 7.254], [-3.984, 9.288, 7.261], [4.508, 2.88, 7.627], [5.186, 10.256, 7.616], [-1.14, 6.523, 7.592], [0.452, 10.139, 8.28], [6.031, 6.436, 8.282], [-0.262, 2.731, 8.259], [-2.346, 10.924, 8.584], [3.231, 7.256, 8.627], [8.839, 3.564, 8.587], [2.408, 3.707, 8.848], [8.033, 0.0, 8.791], [-3.152, 7.383, 8.817], [1.4, 1.831, 9.333], [2.172, 9.07, 9.194], [7.681, 5.466, 9.327], [0.249, 0.134, 9.575], [0.81, 7.549, 9.318], [6.519, 3.768, 9.598], [2.034, 5.718, 9.447], [7.621, 1.995, 9.299], [-3.6, 9.366, 9.306], [4.501, 3.219, 9.582], [5.156, 10.604, 9.575], [-1.129, 6.904, 9.54], [5.73, 1.423, 9.857], [6.388, 8.852, 9.856], [0.081, 5.188, 9.759], [-0.6, 10.863, 9.777], [5.092, 7.136, 9.902], [-1.192, 3.51, 9.831], [-1.709, 9.019, 10.207], [4.057, 5.195, 10.016], [9.486, 1.602, 10.176], [3.278, 1.665, 10.272], [3.965, 9.086, 10.231], [-2.333, 5.362, 10.279], [0.32, 2.639, 10.742], [1.004, 9.9, 10.818], [6.633, 6.285, 10.762], [0.942, 9.258, 11.541], [2.318, 6.788, 11.932]], "held_atoms": [0, 1, 2, 3, 4, 5, 6, 7, 8, 9, 10, 11, 12, 13, 14, 15, 16, 17, 18, 19, 20, 21, 22, 23, 24, 25, 26, 27, 28, 29, 30, 31, 32, 33, 34, 35], "kicked_atoms": [97], "direction_of_the_kick": [0, 0, 1], "moves_of_over_0.2_Å_by_the_end_of_the_trial_at_17.65_eV": {"O 65": [0.31, -0.07, 0.07], "O 70": [-0.06, -0.21, 0.07], "O 71": [0.18, 0.07, 0.1], "O 72": [-0.02, -0.18, 0.18], "O 73": [0.28, -0.2, -0.09], "O 76": [-0.29, 0.01, 0.08], "Hf 82": [0.0, -0.03, 0.28], "Hf 83": [0.17, -0.14, -0.27], "O 85": [0.04, -0.11, 0.71], "O 94": [0.14, 0.23, 0.43], "Hf 97": [-0.6, -0.21, 4.81], "O 100": [-0.61, -0.43, 0.53], "O 103": [-0.15, 0.23, 0.29], "O 105": [0.03, -0.19, 0.06], "O 106": [-0.13, 0.03, 0.24], "O 107": [-0.7, 1.76, 3.95], "H 108": [-0.41, -0.07, 0.04], "Br 109": [-0.22, 0.54, 3.01]}}, "run_times": ["r²SCAN relaxation in VASP (110 atoms): 963 s on 32 vCPUs (AMD EPYC).", "single point in VASP (r²SCAN), 9 runs (107 to 110 atoms): 134 to 2,104 s each on 32 vCPUs (AMD EPYC, Intel Xeon).", "single points of a free atom or molecule in VASP, in several spin states (r²SCAN), 6 runs (1 to 3 atoms): 85 to 712 s each on 16 vCPUs (AMD EPYC, Intel Xeon).", "a leg of a r²SCAN trajectory in VASP, 41 runs (110 atoms): 951 to 8,948 s each on 32 vCPUs (AMD EPYC, Intel Xeon).", "single points in VASP (r²SCAN, r²SCAN+rVV10, PBEsol, RPBE), 2 runs (109 to 110 atoms): 614 to 1,284 s each on 32 vCPUs (AMD EPYC).", "single points of a free atom or molecule in VASP, in several spin states (r²SCAN, r²SCAN+rVV10, PBEsol, RPBE) (1 atoms): 642 s on 16 vCPUs (AMD EPYC).", "r²SCAN single point in VASP, with Bader's charges by critic2 (110 atoms): 178 s on 32 vCPUs (Intel Xeon).", "single points in VASP (r²SCAN, HSE06), 2 runs (109 to 110 atoms): 777 to 2,759 s each on 32 vCPUs (Intel Xeon).", "single points of a free atom or molecule in VASP, in several spin states (r²SCAN, HSE06) (1 atoms): 798 s on 16 vCPUs (Intel Xeon)."]}